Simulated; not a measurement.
{"formula": "Rb5SmO4", "space_group": "Pmmn", "property": "effective masses", "method": {"name": "r²SCAN+rVV10 without spin–orbit coupling or phonons, as the bare bands' conductivity masses, averaged over each edge's carriers at 300 K", "program": "Our DFT code and BoltzTraP2 26.3.1"}, "notes": ["A carrier's mass is the harmonic mean over directions.", "The distance to the next band is the least at one k-point, among the states within 0.1 eV of the edge.", "Real 4f levels, which are left out, can lie within the gap, and then take the place of a band edge.", "The remaining notes are on the crystal's structure and ground state.", "Sm is calculated as trivalent, with its 4f electrons held in the core, so their moment and levels are left out. Its PAW file is pslibrary's, regenerated with an added f projector that was set by agreement with VASP.", "Sm's empty 4f level may really lie below the conduction band, and narrow the gap.", "The gap in r²SCAN+rVV10 is typically 20 to 30% too narrow, by our tests."], "caution": "Some of these results are doubtful; see the notes after them.", "structure": {"origin_choice": 2, "cell": {"a": 8.519, "b": 8.985, "c": 6.56}, "sites": [["Rb", "2a", 0.25, 0.25, 0.1707], ["Rb", "8g", 0.0143, 0.5608, 0.2594], ["Sm", "2b", 0.25, 0.75, 0.7848], ["O", "4e", 0.25, 0.5406, 0.9668], ["O", "4f", 0.5287, 0.25, 0.393]], "relaxed_in": "r²SCAN+rVV10", "starting_structure": "a calculated one from the Alexandria database"}, "values": {"electron_mass_mₑ": 0.47, "electron_masses_by_direction_mₑ": {"along a": 0.45, "along b": 0.46, "along c": 0.49}, "electron_density_of_states_mass_mₑ": 0.46, "effective_density_of_conduction_states_at_300_K_per_cm3": 7.9e+18, "conduction_bottom_at": "Γ", "distance_to_the_next_conduction_band_eV": 1.49, "hole_mass_mₑ": 3.8, "hole_masses_by_direction_mₑ": {"along a": 2.7, "along b": 4.4, "along c": 5.2}, "hole_density_of_states_mass_mₑ": 3.7, "effective_density_of_valence_states_at_300_K_per_cm3": 1.8e+20, "valence_top_at": "Γ", "distance_to_the_next_valence_band_eV": 0.03}, "ground_state": {"method": "r²SCAN+rVV10", "program": "our DFT code", "energy_above_hull_meV_per_atom": 28, "magnetic_order_without_4f_moments": "none"}, "notes_on_the_results": {"on_the_method": {"known_error": "We have no test on bands as narrow as its holes', whose masses depend strongly on the functional, and whose real carriers often hop as small polarons."}}, "run_times": {"this_property": ["Our DFT code, r²SCAN+rVV10 single point with band energies, 5 runs (20 atoms, 24 k-points): from 11 s (bands at 30 k-points) to 62 s (bands at 320 k-points) on 16 vCPUs (Intel Xeon), summing to 3.3 min.", "Our DFT code, r²SCAN+rVV10 single point with band energies (20 atoms, 24 k-points, bands at 4 k-points): 27 s on 4 vCPUs (Intel Xeon).", "BoltzTraP2, band interpolation and Boltzmann transport (20 atoms, 11 bands, 313 irreducible k-points): 7 s on 4 vCPUs (AMD EPYC).", "Together these used 55 vCPU-minutes."]}}